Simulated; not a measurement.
{"formula": "LiCoPO4", "space_group": "C2/c", "property": "dielectric response", "method": {"name": "r²SCAN+U (U = 2.3 eV on Co) finite displacements for the vibrations and the Born charges, by forces and Berry phases, and HSE06 perturbation theory for the electronic permittivity, at 0 K, in its magnetic order", "program": "dft", "known_error": "In our tests of this method on magnetic insulators in which HSE06 gave a value, most of them with a U, the electronic permittivity was typically 5% from the measured one (12 crystals, whose mean errors reached 10%), and the static one typically 7% (15, many measured at room temperature, whose mean errors reached 21%)."}, "notes": ["Perturbation theory here doesn't take r²SCAN with spin, so the electronic permittivity is HSE06's, on the same structure.", "The indices and the reflectance, at normal incidence, hold well below the gap and above the vibrations, and the polarisability is by Clausius and Mossotti's relation. A single permittivity is a mean over directions, and the single index and the reflectance follow from the mean electronic permittivity. The principal indices are listed lowest first, and the birefringence is their spread.", "Tensors have x along a and y in the plane of a and b, and a Born tensor is that of the atom at its site's listed position, with a row for each direction of the field. An element's sites are numbered in the structure's order.", "The listed frequencies are harmonic, at Γ and transverse, with each degenerate set given once. Stability away from Γ wasn't calculated.", "The remaining notes are on the crystal's structure and ground state.", "In our tests on oxides, the gap in r²SCAN with a U missed measured ones by 0.5 eV on average, and was about as often too wide as too narrow.", "r²SCAN+U can choose the wrong magnetic order, or give one to a crystal that really has none.", "With a U, an order of the d orbitals can distort a crystal far more than it really does."], "values": {"static_permittivity": 9.28, "electronic_permittivity": 3.02, "ionic_permittivity": 6.26, "refractive_index": 1.74, "principal_refractive_indices": [1.713, 1.74, 1.761], "birefringence": 0.047, "reflectance_below_the_gap": 0.073, "electronic_polarisability_Å3_per_formula_unit": 6.61, "static_permittivity_tensor": [[14.3, 0, 0.2], [0, 7.52, 0], [0.2, 0, 6.02]], "electronic_permittivity_tensor": [[3.03, 0, 0.01], [0, 3.1, 0], [0.01, 0, 2.94]], "born_charges_e": [{"site": "Li", "mean": 1.12, "tensor": [[1.07, 0, 0], [0, 1.16, 0], [0, 0, 1.15]]}, {"site": "Co", "mean": 2.35, "tensor": [[2.39, -0.01, 0.04], [0, 2.51, 0.18], [0.03, -0.3, 2.14]]}, {"site": "P", "mean": 3.62, "tensor": [[3.78, 0, -0.01], [0, 3.75, 0], [0.01, 0, 3.34]]}, {"site": "O1", "mean": -1.71, "tensor": [[-1.19, 0, 0], [0.01, -2.05, -0.6], [0, -0.6, -1.88]]}, {"site": "O2", "mean": -1.84, "tensor": [[-2.43, -0.7, -0.02], [-0.65, -1.66, -0.02], [-0.03, -0.02, -1.43]]}], "infrared_active_frequencies_cm-1": [147, 165, 182, 220, 221, 237, 251, 252, 302, 357, 379, 438, 467, 505, 529, 586, 598, 924, 929, 1048, 1067], "permittivity_that_each_adds": [0.0, 2.48, 0.03, 0.23, 0.0, 0.71, 0.16, 0.19, 0.56, 0.23, 0.31, 0.0, 0.27, 0.09, 0.05, 0.13, 0.11, 0.05, 0.32, 0.18, 0.17], "other_optical_frequencies_cm-1": [144, 176, 228, 241, 247, 283, 362, 365, 442, 448, 474, 555, 608, 632, 903, 934, 1022, 1111], "highest_polar_longitudinal_frequency_cm-1": 1166}, "structure": {"cell": {"a": 5.447, "b": 8.168, "c": 6.18, "beta": 90.32}, "sites": [["Li", "4e", 0, 0.3293, 0.25], ["Co", "4a", 0, 0, 0], ["P", "4e", 0, 0.6483, 0.25], ["O", "8f", 0, 0.2469, 0.5459], ["O", "8f", 0.228, 0.4681, 0.7507]], "relaxed_in": "r²SCAN+U (U = 2.3 eV on Co)", "starting_structure": "a calculated one from the Materials Cloud three-dimensional crystals database, as copied in the data set Massive Atomic Diversity"}, "ground_state": {"method": "r²SCAN+U", "program": "dft", "energy_above_hull_meV_per_atom": 0, "magnetic_order": "antiferromagnetic"}, "notes_on_the_results": {"notes": ["Of the 6.26 that the ions add to the mean permittivity, 2.48 comes from the vibration at 165 cm⁻¹ (kinetic energy 58% O, 28% Co and 11% Li), 0.71 from that at 237 cm⁻¹ (63% Li and 36% O) and 0.56 from that at 302 cm⁻¹ (63% Co and 28% O). The polar vibrations' mean frequency, weighted by what each adds and taken over inverse squares, is 221 cm⁻¹.", "The lowest optical vibration's kinetic energy is 58% O, 30% P and 12% Li, and the highest one's 55% O and 44% P.", "The structure's symmetry forbids piezoelectricity.", "A comparison in PBEsol, with a U of 3.32 eV on Co, on the crystal relaxed again, gave no result. The electrons, or their response, did not reach self-consistency. That relaxation, and any run in PBEsol with phonons or Berry phases, count in this record's times, but not in its values.", "The remaining notes are on the crystal's structure and ground state.", "The crystal's structure is within 0.1 Å of space group Cmcm.", "The crystal's relaxation began in space group Cmcm with 14 atoms in the primitive cell, and didn't keep that symmetry."]}, "run_times": {"this_property": ["r²SCAN+U finite-difference Γ-point phonons with their ground state (28 atoms, 36 k-points, spin-polarised): 8.8 min on 16 vCPUs (AMD EPYC).", "r²SCAN+U single point with Berry-phase polarisation, 22 runs (28 atoms, 60 k-points, spin-polarised): 14 to 72 s each on 16 vCPUs (AMD EPYC), summing to 16 min.", "HSE06 single point (28 atoms, 12 k-points, spin-polarised): 5.1 min on 16 vCPUs (AMD EPYC).", "HSE06 DFPT permittivity and Born charges with their ground state (28 atoms, 12 k-points, further k-points of its own for the field's response, spin-polarised): 6.4 min on 16 vCPUs (AMD EPYC).", "PBEsol+U single point, 2 runs (28 atoms, 36 k-points, spin-polarised): 23 to 26 s each on 4 vCPUs (AMD EPYC).", "PBEsol+U search for the lowest filling of the orbitals (28 atoms, 12 k-points, spin-polarised, light settings): 2.4 min on 4 vCPUs (AMD EPYC).", "PBEsol+U relaxation, 2 runs (28 atoms, spin-polarised): 25 s (36 k-points, 8 steps) and 30 s (144 k-points, 2 steps) on 16 vCPUs (AMD EPYC).", "PBEsol+U single point with band energies, 2 runs (28 atoms, 144 k-points, spin-polarised): 16 s (bands at 5 k-points) and 27 s (bands at 98 k-points) on 16 vCPUs (AMD EPYC).", "PBEsol+U DFPT Γ-point phonons, permittivity and Born charges with their ground state, with its SCF unconverged, 2 runs (28 atoms, 60 k-points, spin-polarised): 12 to 16 min each on 16 vCPUs (AMD EPYC).", "Together these used 18 vCPU-hours."]}}